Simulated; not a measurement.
{"title": "On bare MnO(100), one Mn atom takes 2 acac", "sort": "removal by an acid", "process": "A model of a step in thermal atomic layer etching. Materials and reagents are varied systematically, so this pair needn't be a known or workable etch.", "surface": "bare MnO(100). The reacting atom is one of the top Mn atoms, chosen for its low coordination. It starts with 5 O as neighbours.", "notation": "Each energy is that of its equation's right side less the left, so it's negative where energy is released. What isn't in square brackets is a gas. acac is acetylacetonate.", "series": [{"series": "On oxides, a metal atom takes 2 acac", "what_changes": "the surface", "here": "bare MnO(100)"}, {"series": "On the (100) face of a rock-salt oxide, a metal atom takes 2 acac", "what_changes": "the compound", "here": "MnO"}, {"series": "On bare MnO(100), one Mn atom takes 2 of an anionic ligand", "what_changes": "the ligand", "here": "acac"}, {"series": "On bare MnO(100), one Mn atom takes one acac after another", "what_changes": "their number", "here": 2}, {"series": "On oxides, a metal atom takes as many acac as its valence", "what_changes": "the surface", "here": "bare MnO(100)"}], "method": {"slab": "The slab was cut from the crystal, at r²SCAN+rVV10's lattice, as a stoichiometric and nonpolar one whose ending the learned potential PET-MAD chose. Both its sides were relaxed in r²SCAN+rVV10 before its lowest atoms were held. Its ions start in high spin, in an antiferromagnetic order. The searches for lower electronic states keep that order, and no Hubbard U is used. For this record DFT relaxed all but the 28 held atoms of the slab's 112 (Mn₅₆O₅₆), in a periodic cell of 11.26 by 12.70 Å at 109° (1.35 nm²) that is 27.5 Å high.", "dft": "Plane-wave PAW DFT in our DFT code, with a cutoff of 570 eV (around which the plane waves fade out), a 2×2 mesh of k-points shifted from Γ by 0.5 and 0.5 of a step, Gaussian smearing of 0.02 eV and a dipole correction. Each gas is one molecule in a box, at the same cutoff. Structures were converged on r²SCAN+rVV10's own forces, to 0.03 eV/Å unless a doubt says otherwise, by our optimiser, in which a learned potential only chooses the next point. Each energy is then a single point with a search for lower electronic states, magnetic ones included. The values in HSE06-D3(BJ), rev-vdW-DF2, RPBE and ωB97M-V are such single points on r²SCAN+rVV10's structures, and not those methods' own minima or saddles. RPBE has no dispersion term, so can put a state that dispersion binds, as it does a large adsorbed molecule, far too high.", "search": "Each changed surface was searched with the potential PET-MAD-S 1.6, learned from r²SCAN without spin, with D3(BJ) added, in 432 to 480 relaxations from random starts, short hot dynamics, ligands placed anew, hops of anions and hops of protons. That potential was shown Mg in place of Mn. The lowest forms were then annealed and ranked again by a second learned potential, for further starts. Only forms in which every ligand is whole and bonded to the reacting atom, and no other metal atom has moved by over 1.6 Å, were counted. Those counts include a deeper search, from new starts and with more moves of anions, for the surface with 1 acac on its Mn atom and 1 H on its O atoms, the surface with 2 acac on its Mn atom and 2 H on its O atoms and the surface without its Mn atom and with 2 H in its place. The vacancy was also searched without the limit on moves, which gained 0.1 eV at most. Molecules' shapes and spins were searched with the learned potential OrbMol-v2. DFT relaxed the lowest one or few of each, and its own lowest is given. A lower form may exist.", "crystal": "The bulk crystal is MnO in the space group R-3m, relaxed in r²SCAN+rVV10, with a 8×8×8 mesh of k-points. It starts as an antiferromagnet, and its largest moment in μB ends at 4.5 in HSE06-D3(BJ), 4.3 in RPBE, 4.2 in rev-vdW-DF2, 4.4 in r²SCAN+rVV10 and 4.5 in ωB97M-V."}, "known_errors": ["This sort missed our check against whether acetylacetone etches oxide powders continuously, a little or not at all, which tests only an order. Over 9 cases, the energy of an atom's whole removal from one flat face in r²SCAN+rVV10 put 7 of 20 like pairs (35%) in the measured order, where the mark was 75% and chance gives 50%. So these energies alone don't tell which oxides an acid etches. No other acid was tested. Split afterwards, 4 of 6 pairs of one valence were right, but only 3 of the other 14. The likely reason is that these energies lack the entropy of the gas that is used up, and so favour a metal that takes more ligands.", "A search with twice the effort and another seed led DFT to a form of one of the changed surfaces over 0.1 eV lower in 11 of 46 repeated cases (by up to 1.33 eV). Those repeats were made without any deeper search. On halides, slabs with 1.5 to 2.1 times the atoms changed 12 cases' energies by 0.076 eV on average (2.1% of their mean size), and by at most 0.22. VASP, on the same structures and where it found the same total moments, changed 26 cases' energies by 0.035 eV on average (1.3% of their mean size), and by at most 0.18. A finer k-mesh changed 24 cases' energies by 0.007 eV on average (0.2% of their mean size), and by at most 0.08.", "With two or more ligands on the atom, one search alone can miss a far lower form. ", "Molecules and crystals passed our check of the changes between like cases, against measured or tabulated enthalpies, which include the vibrations that these energies lack. r²SCAN+rVV10's mean errors, with their shares of the enthalpies' mean size, were 0.17 eV (5%) for 19 sublimations of halides, 0.10 eV (9%) for 13 gaseous dimers and adducts, 0.31 eV (33%) for 9 gas reactions that each exchange two to four F for Cl (half of it from InF₃ alone) and 0.33 eV (35%) for 4 reactions that form gaseous acetylacetonates. In the first two groups its values mostly lie above the enthalpies. On r²SCAN+rVV10's structures the four shares were 4, 8, 50 and 52% in HSE06-D3(BJ); 11, 10, 39 and 46% in rev-vdW-DF2; 43, 42, 41 and 53% in RPBE; 4, 5, 35 and 24% in ωB97M-V.", "Energies are electronic ones, extrapolated to no smearing, with no zero-point, thermal or entropy terms and no spin–orbit coupling. They hold for this slab and coverage, and the slab's size wasn't varied for this case.", "These are differences between minima. No barrier was calculated, nor any decomposition of the ligands, and each gas is the one written molecule, though some would condense or form larger ones."], "doubts": ["Some of these results are doubtful; see the notes after them."], "values": [{"quantity": "energy to take up the last ligand from its acid", "definition": "[the surface with 1 acac on its Mn atom and 1 H on its O atoms] + Hacac → [the surface with 2 acac on its Mn atom and 2 H on its O atoms]", "eV": {"r²SCAN+rVV10": -1.57, "HSE06-D3(BJ)": -1.65, "rev-vdW-DF2": -1.38, "RPBE": -0.09}, "agreement": "The 3 methods with dispersion agree on the sign, and span 0.27 eV, or 17% of r²SCAN+rVV10's value. RPBE, without dispersion, has the same sign as r²SCAN+rVV10."}, {"quantity": "energy for the atom to leave with its ligands", "definition": "[the surface with 2 acac on its Mn atom and 2 H on its O atoms] → [the surface without its Mn atom and with 2 H in its place] + Mn(acac)₂", "eV": {"r²SCAN+rVV10": 2.85, "HSE06-D3(BJ)": 3.2, "rev-vdW-DF2": 2.21, "RPBE": -0.22}, "agreement": "The 3 methods with dispersion agree on the sign, and span 0.99 eV, or 35% of r²SCAN+rVV10's value. RPBE, without dispersion, has the opposite sign to r²SCAN+rVV10."}, {"quantity": "energy of the whole removal from this site", "definition": "[the starting surface] + 2 Hacac → [the surface without its Mn atom and with 2 H in its place] + Mn(acac)₂", "eV": {"r²SCAN+rVV10": -0.25, "HSE06-D3(BJ)": 0.07, "rev-vdW-DF2": -0.42, "RPBE": -0.44, "ωB97M-V": 0.11}, "agreement": "The 4 methods with dispersion disagree on the sign, and span 0.53 eV, at least twice the size of r²SCAN+rVV10's value. RPBE, without dispersion, has the same sign as r²SCAN+rVV10."}, {"quantity": "energy of the whole removal from the bulk crystal", "definition": "[one Mn atom's share of the bulk crystal] + 2 Hacac → Mn(acac)₂ + H₂O", "eV": {"r²SCAN+rVV10": 0.42, "HSE06-D3(BJ)": 0.21, "rev-vdW-DF2": 0.29, "RPBE": -0.3, "ωB97M-V": 0.37}, "agreement": "The 4 methods with dispersion agree on the sign, and span 0.21 eV, or 50% of r²SCAN+rVV10's value. RPBE, without dispersion, has the opposite sign to r²SCAN+rVV10."}], "notes": ["In the search for the surface with 2 acac on its Mn atom and 2 H on its O atoms, the learned potential met a form 0.14 eV below its own lowest, in which a ligand was no longer bonded to the reacting atom, and which DFT didn't calculate. That form was passed over, so the state may be metastable.", "With 2 acac, the Mn atom has moved 3.0 Å from its site, and is already partly removed.", "HSE06-D3(BJ)'s values are less sure, since the program warned of the starting surface, the surface with 1 acac on its Mn atom and 1 H on its O atoms, the surface with 2 acac on its Mn atom and 2 H on its O atoms and the surface without its Mn atom and with 2 H in its place (dispersion reference change).", "D3's coefficients for Mn switch near these structures, by a step of about 0.30 eV for each such atom, so HSE06-D3(BJ)'s values, and any that build on them, are less sure."], "states": {"about": "All of these are r²SCAN+rVV10's, unless a key names another method. An atom's number is its place in the cell, and a bonded neighbour is any atom within about 1.3 times the sum of the covalent radii. Atoms' moments are Hirshfeld's. A slab's gap and edges are those of the whole thin slab at its k-points, surface states and underside included, so they aren't the material's own. Those points omit Γ, so they can overstate even the slab's gap, and serve only to compare states. Where a molecule has no bound empty level, its LUMO is a state of its box. The dipole is the whole cell's, and is positive where its positive end is on top. Numbers differ from state to state. Positions are those of the reacting atom, its ligands and their bonded neighbours, or of the atoms around a vacancy, with the vacuum along +z.", "each": [{"state": "the starting surface", "formula": "Mn₅₆O₅₆", "bonded_neighbours_Å": {"Mn49": "O70 2.17, O92 2.19, O91 2.19, O96 2.21, O93 2.21"}, "bonds_that_tie_it_to_the_surface_Å": {"Mn49": [2.17, 2.19, 2.19, 2.21, 2.21]}, "bader_charges_e": {"Mn49": 1.43}, "moments_muB": {"cell": 0.0, "Mn49": 4.49, "sizes on the other Mn": "4.37 to 4.49"}, "gap_eV": {"r²SCAN+rVV10": 1.72, "HSE06-D3(BJ)": 2.97}, "band_edges_from_the_vacuum_eV": {"r²SCAN+rVV10": {"highest_filled": -3.93, "lowest_empty": -2.21}, "HSE06-D3(BJ)": {"highest_filled": -4.72, "lowest_empty": -1.75}}, "dipole_e_Å": 0.01, "positions_Å": "Mn49 -0.58 6.64 12.54; O70 -0.63 6.71 10.37; O91 1.57 6.23 12.56; O92 -1.07 4.51 12.56; O93 -2.75 7.09 12.56; O96 -0.12 8.81 12.56"}, {"state": "the surface with 1 acac on its Mn atom and 1 H on its O atoms", "formula": "Mn₅₆C₅H₈O₅₈", "other_starts_relaxed_by_dft_lie_higher_by_eV": [0.0, 0.0, 0.01, 0.01], "bonded_neighbours_Å": {"Mn49": "O119 2.03, O96 2.12, O70 2.19, O91 2.26, O93 2.29", "H127": "O92 0.98"}, "bonds_that_tie_it_to_the_surface_Å": {"Mn49": [2.12, 2.19, 2.26, 2.29]}, "ligands'_bonds_to_metal_atoms_Å": ["acac: O113–Mn50 2.04, O119–Mn49 2.03"], "rise_from_its_starting_place_Å": 0.11, "bader_charges_e": {"Mn49": 1.49, "O113": -1.28, "O119": -1.27, "sum over the ligands": -0.85}, "moments_muB": {"cell": 0.0, "Mn49": 4.42, "sizes on the other Mn": "4.37 to 4.50"}, "gap_eV": {"r²SCAN+rVV10": 1.68, "HSE06-D3(BJ)": 2.91}, "dipole_e_Å": 0.0}, {"state": "the surface with 2 acac on its Mn atom and 2 H on its O atoms", "formula": "Mn₅₆C₁₀H₁₆O₆₀", "other_starts_relaxed_by_dft_lie_higher_by_eV": [0.05, 0.05, 0.05, 0.08, 0.08], "bonded_neighbours_Å": {"Mn49": "O93 2.00, O128 2.07, O134 2.10, O119 2.10, O113 2.11", "H127": "O96 0.97", "H142": "O92 0.97"}, "bonds_that_tie_it_to_the_surface_Å": {"Mn49": [2.0]}, "ligands'_bonds_to_metal_atoms_Å": ["acac: O113–Mn49 2.11, O113–Mn56 2.22, O119–Mn49 2.10", "acac: O128–Mn49 2.07, O134–Mn45 2.24, O134–Mn49 2.10"], "rise_from_its_starting_place_Å": 2.07, "bader_charges_e": {"Mn49": 1.51, "O113": -1.29, "O119": -1.29, "O128": -1.27, "O134": -1.29, "sum over the ligands": -1.77}, "moments_muB": {"cell": 0.0, "Mn49": 4.44, "sizes on the other Mn": "4.36 to 4.49"}, "gap_eV": {"r²SCAN+rVV10": 0.73, "HSE06-D3(BJ)": 1.85}, "band_edges_from_the_vacuum_eV": {"r²SCAN+rVV10": {"highest_filled": -3.0, "lowest_empty": -2.27}, "HSE06-D3(BJ)": {"highest_filled": -3.71, "lowest_empty": -1.86}}, "dipole_e_Å": 0.54, "positions_Å": "Mn45 -3.41 4.86 12.63; Mn49 -2.74 7.22 14.61; Mn56 -2.46 9.38 12.60; O92 -1.00 4.44 12.56; O93 -3.00 7.21 12.63; O96 0.13 8.93 12.77; O113 -2.44 9.30 14.82; C114 -3.17 10.12 15.50; C115 -2.51 11.41 15.88; C116 -4.50 9.87 15.87; C117 -5.23 8.72 15.57; C118 -6.68 8.62 15.95; O119 -4.76 7.70 14.95; H120 -1.65 11.19 16.51; H121 -2.12 11.87 14.97; H122 -3.18 12.09 16.39; H123 -5.01 10.65 16.42; H124 -7.04 9.51 16.46; H125 -7.26 8.44 15.04; H126 -6.82 7.75 16.59; H127 -0.17 8.37 13.51; O128 -0.71 6.93 14.90; C129 -0.14 5.97 15.52; C130 1.30 6.18 15.88; C131 -0.77 4.75 15.83; C132 -2.07 4.38 15.46; C133 -2.60 3.03 15.83; O134 -2.87 5.14 14.79; H135 1.69 5.39 16.52; H136 1.42 7.15 16.35; H137 1.86 6.19 14.94; H138 -0.19 4.02 16.38; H139 -3.43 3.16 16.54; H140 -1.85 2.38 16.26; H141 -3.04 2.57 14.93; H142 -0.94 5.27 13.06"}, {"state": "Hacac", "formula": "C₅H₈O₂", "bonded_neighbours_Å": {"H1": "O8 1.03"}, "bader_charges_e": {"H1": 0.65, "O8": -1.2}}, {"state": "the surface without its Mn atom and with 2 H in its place", "formula": "Mn₅₅H₂O₅₆", "other_starts_relaxed_by_dft_lie_higher_by_eV": [0.0, 0.13, 0.38], "bonded_neighbours_Å": {"H112": "O90 0.97", "H113": "O92 0.97", "O90": "H112 0.97, Mn49 2.13, Mn19 2.27, Mn48 2.30", "O69": "Mn32 2.12, Mn17 2.12, Mn41 2.14, Mn19 2.14, Mn18 2.15", "O92": "H113 0.97, Mn55 2.10, Mn51 2.24, Mn32 2.27", "O91": "Mn47 2.02, Mn45 2.05, Mn18 2.15, Mn49 2.29", "O95": "Mn54 2.02, Mn53 2.07, Mn41 2.14, Mn55 2.18", "Mn55": "O97 2.05, O92 2.10, O77 2.17, O95 2.18", "Mn49": "O89 2.06, O90 2.13, O67 2.16, O91 2.29", "Mn53": "O95 2.07, O93 2.10, O96 2.15, O80 2.15"}, "moments_muB": {"cell": -5.0, "sizes on the other Mn": "4.36 to 4.50"}, "gap_eV": {"r²SCAN+rVV10": 1.48, "HSE06-D3(BJ)": 2.69}, "dipole_e_Å": 0.04, "positions_Å": "Mn49 1.00 3.97 12.55; Mn53 2.07 8.56 12.55; Mn55 -2.10 9.34 12.56; O69 -0.64 6.72 10.28; O90 1.52 6.03 12.65; O91 -1.26 4.28 12.59; O92 -2.74 7.34 12.66; O95 0.06 9.05 12.59; H112 0.77 6.46 13.08; H113 -2.03 6.81 13.06"}, {"state": "Mn(acac)₂", "formula": "MnC₁₀H₁₄O₄", "bonded_neighbours_Å": {"Mn1": "O2 2.01, O16 2.01, O22 2.01, O8 2.01"}, "bader_charges_e": {"Mn1": 1.54, "O2": -1.26, "O8": -1.26, "O16": -1.26, "O22": -1.26}, "moments_muB": {"molecule": 5.0, "Mn1": 4.55}, "homo_lumo_gap_eV": {"r²SCAN+rVV10": 2.13, "HSE06-D3(BJ)": 3.62}, "positions_Å": "Mn1 10.58 9.85 9.02; O2 10.37 11.84 9.24; C3 9.40 12.55 8.83; C4 9.50 14.02 9.13; C5 8.28 12.07 8.13; C6 8.05 10.73 7.78; C7 6.80 10.37 7.03; O8 8.82 9.75 8.04; H9 8.65 14.58 8.75; H10 10.42 14.41 8.69; H11 9.58 14.15 10.21; H12 7.53 12.79 7.84; H13 6.23 9.64 7.61; H14 7.07 9.89 6.09; H15 6.16 11.23 6.83; O16 10.88 8.69 10.64; C17 11.83 7.87 10.82; C18 11.81 7.13 12.12; C19 12.87 7.62 9.90; C20 13.02 8.24 8.65; C21 14.19 7.86 7.79; O22 12.24 9.11 8.16; H23 11.83 7.85 12.94; H24 12.65 6.44 12.23; H25 10.87 6.58 12.20; H26 13.62 6.90 10.19; H27 14.84 7.11 8.25; H28 14.78 8.76 7.57; H29 13.82 7.49 6.83"}, {"state": "H₂O", "formula": "H₂O", "bonded_neighbours_Å": {"H1": "O2 0.96"}, "bader_charges_e": {"H1": 0.57, "O2": -1.14}}]}, "notes_on_the_results": {"doubts": ["The relaxation of the surface with 2 acac on its Mn atom and 2 H on its O atoms ran out of steps, with a largest force of 0.08 eV/Å."]}, "run_times": ["r²SCAN+rVV10 relaxation in our DFT code, with the learned potential PET-MAD choosing the steps, 27 runs (112 to 142 atoms): 823 to 9,097 s each on 16 vCPUs (AMD EPYC, Intel Xeon).", "r²SCAN+rVV10 single point in our DFT code, with a search for lower electronic states, 20 runs (112 to 142 atoms): 505 to 1,113 s each on 16 vCPUs (AMD EPYC, Intel Xeon).", "search for low forms with the learned potential PET-MAD and D3(BJ), 8 runs (113 to 142 atoms): 1,049 to 4,213 s each on 16 vCPUs (AMD EPYC, Intel Xeon).", "search for low forms with the learned potential PET-MAD and D3(BJ) (112 atoms): 2,077 s on 32 vCPUs (AMD EPYC).", "rev-vdW-DF2 single point in our DFT code, with a search for lower electronic states, 5 runs (112 to 142 atoms): 159 to 564 s each on 16 vCPUs (AMD EPYC).", "RPBE single point in our DFT code, with a search for lower electronic states, 5 runs (112 to 142 atoms): 167 to 418 s each on 16 vCPUs (AMD EPYC).", "HSE06-D3(BJ) single point in our DFT code, with a search for lower electronic states, 5 runs (112 to 142 atoms): 51 to 68 s each on one H200.", "ωB97M-V single point in our DFT code, with a search for lower electronic states (112 atoms): 181 s on one H100.", "anneals by molecular dynamics, and relaxations with a learned potential, and not DFT, 4 runs (113 to 142 atoms): 93 to 139 s each on one shared H100.", "ωB97M-V single point in our DFT code, with a search for lower electronic states, 3 runs (113 to 127 atoms): 176 to 182 s each on one H200.", "search for a molecule's low forms with the learned potential OrbMol-v2, 3 runs (3 to 29 atoms): 8 to 1,040 s each on 8 vCPUs (AMD EPYC, Intel Xeon).", "r²SCAN+rVV10 relaxation of a molecule in our DFT code, with the learned potential OrbMol-v2 choosing the steps, 3 runs (3 to 29 atoms): 14 to 370 s each on 16 vCPUs (AMD EPYC).", "r²SCAN+rVV10 single point of a molecule in our DFT code, with a search for lower electronic states, 2 runs (3 to 15 atoms): 32 to 48 s each on 8 vCPUs (AMD EPYC).", "rev-vdW-DF2 single point of a molecule in our DFT code, with a search for lower electronic states, 2 runs (3 to 15 atoms): 18 to 30 s each on 8 vCPUs (AMD EPYC).", "RPBE single point of a molecule in our DFT code, with a search for lower electronic states, 2 runs (3 to 15 atoms): 11 to 18 s each on 8 vCPUs (AMD EPYC).", "HSE06-D3(BJ) single point of a molecule in our DFT code, with a search for lower electronic states, 2 runs (15 to 29 atoms): 13 to 16 s each on one H200.", "ωB97M-V single point of a molecule in our DFT code, with a search for lower electronic states, 2 runs (15 to 29 atoms): 21 to 43 s each on one H200.", "r²SCAN+rVV10 single point of a molecule in our DFT code, with a search for lower electronic states (29 atoms): 136 s on 16 vCPUs (AMD EPYC).", "rev-vdW-DF2 single point of a molecule in our DFT code, with a search for lower electronic states (29 atoms): 68 s on 16 vCPUs (AMD EPYC).", "RPBE single point of a molecule in our DFT code, with a search for lower electronic states (29 atoms): 58 s on 16 vCPUs (AMD EPYC).", "HSE06-D3(BJ) single point of a molecule in our DFT code, with a search for lower electronic states (3 atoms): 20 s on 8 vCPUs (AMD EPYC).", "ωB97M-V single point of a molecule in our DFT code, with a search for lower electronic states (3 atoms): 66 s on 8 vCPUs (AMD EPYC).", "r²SCAN+rVV10 single point of the bulk crystal in our DFT code, with a search for lower electronic states (4 atoms): 6 s on 16 vCPUs (AMD EPYC).", "rev-vdW-DF2 single point of the bulk crystal in our DFT code, with a search for lower electronic states (4 atoms): 5 s on 16 vCPUs (AMD EPYC).", "RPBE single point of the bulk crystal in our DFT code, with a search for lower electronic states (4 atoms): 4 s on 16 vCPUs (AMD EPYC).", "HSE06-D3(BJ) single point of the bulk crystal in our DFT code, with a search for lower electronic states (4 atoms): 15 s on one H200.", "ωB97M-V single point of the bulk crystal in our DFT code, with a search for lower electronic states (4 atoms): 17 s on one H200."]}